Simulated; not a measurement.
{"formula": "CaSc2HfO6", "space_group": "R3", "property": "dielectric response", "method": {"name": "r²SCAN perturbation theory, at 0 K", "program": "dft", "known_error": "In our tests against measurements, in r²SCAN, electronic permittivities under 5, in transition metals' compounds, were typically 10% off (4 crystals), and static ones under 20 were 4% off (85, mostly measured at room temperature)."}, "notes": ["The indices and the reflectance, at normal incidence, hold well below the gap and above the vibrations, and the polarisability is by Clausius and Mossotti's relation. A single permittivity is a mean over directions, and the single index and the reflectance follow from the mean electronic permittivity. The principal indices are listed lowest first, and the birefringence is their spread.", "Tensors have x along a and y in the plane of a and b, and a Born tensor is that of the atom at its site's listed position, with a row for each direction of the field. An element's sites are numbered in the structure's order.", "The listed frequencies are harmonic, at Γ and transverse, with each degenerate set given once. Stability away from Γ wasn't calculated.", "The static permittivity is for a cell that keeps its shape, so it leaves out any part from a piezoelectric strain.", "The values leave out spin–orbit coupling.", "The remaining notes are on the crystal's structure and ground state.", "The gap in r²SCAN is typically 20 to 30% too narrow, by our tests."], "values": {"static_permittivity": 16.7, "electronic_permittivity": 4.09, "ionic_permittivity": 12.6, "refractive_index": 2.02, "principal_refractive_indices": [1.981, 2.044, 2.044], "birefringence": 0.063, "reflectance_below_the_gap": 0.115, "electronic_polarisability_Å3_per_formula_unit": 15.1, "static_permittivity_tensor": [[16.6, 0, 0], [0, 16.6, 0], [0, 0, 16.9]], "electronic_permittivity_tensor": [[4.18, 0, 0], [0, 4.18, 0], [0, 0, 3.92]], "born_charges_e": [{"site": "Ca", "mean": 2.5, "tensor": [[2.57, 0.06, 0], [-0.06, 2.57, 0], [0, 0, 2.36]]}, {"site": "Sc1", "mean": 3.8, "tensor": [[4.18, -0.26, 0], [0.26, 4.18, 0], [0, 0, 3.04]]}, {"site": "Sc2", "mean": 4.0, "tensor": [[3.83, -0.03, 0], [0.03, 3.83, 0], [0, 0, 4.35]]}, {"site": "Hf", "mean": 4.8, "tensor": [[5.03, 0.24, 0], [-0.24, 5.03, 0], [0, 0, 4.36]]}, {"site": "O1", "mean": -2.52, "tensor": [[-2.89, 0.03, 0.62], [0.06, -2.42, -0.55], [0.78, -0.62, -2.24]]}, {"site": "O2", "mean": -2.52, "tensor": [[-2.95, 0.51, -0.07], [0.48, -2.14, 0.41], [-0.11, 0.42, -2.47]]}], "infrared_active_frequencies_cm-1": [162, 201, 225, 247, 283, 291, 312, 327, 341, 351, 409, 419, 440, 458, 494, 536, 637, 664], "permittivity_that_each_adds": [0.03, 0.12, 1.09, 0.32, 0.95, 2.29, 2.26, 2.58, 0.03, 0.0, 1.12, 0.74, 0.63, 0.14, 0.27, 0.04, 0.02, 0.0], "other_optical_frequencies_cm-1": [], "highest_polar_longitudinal_frequency_cm-1": 705}, "structure": {"cell": {"a": 5.46, "c": 14.464}, "sites": [["Ca", "3a", 0, 0, 0], ["Sc", "3a", 0, 0, 0.2195], ["Sc", "3a", 0, 0, 0.7226], ["Hf", "3a", 0, 0, 0.5134], ["O", "9b", 0.02, 0.3501, 0.7888], ["O", "9b", 0.0764, 0.712, 0.2829]], "relaxed_in": "r²SCAN", "starting_structure": "a calculated one from the Alexandria database"}, "ground_state": {"method": "r²SCAN", "program": "dft", "energy_above_hull_meV_per_atom": 49, "magnetic_order": "none"}, "notes_on_the_results": {"notes": ["Of the 12.6 that the ions add to the mean permittivity, 2.58 comes from the vibration at 327 cm⁻¹ (kinetic energy 54% O and 36% Sc), 2.29 from that at 291 cm⁻¹ (54% Sc and 44% O) and 2.26 from that at 312 cm⁻¹ (49% O and 41% Sc). The lowest vibration that adds 0.1 or more is at 201 cm⁻¹ (44% Hf, 25% Sc and 22% Ca), and adds 0.12. The polar vibrations' mean frequency, weighted by what each adds and taken over inverse squares, is 308 cm⁻¹.", "The lowest optical vibration's kinetic energy is 39% Ca, 31% Hf and 27% Sc, and the highest one's 99% O."]}, "run_times": {"this_property": ["r²SCAN DFPT Γ-point phonons, permittivity and Born charges with their ground state (10 atoms, 98 k-points, further k-points of its own for the field's response): 53 s on 16 vCPUs (Intel Xeon)."]}}